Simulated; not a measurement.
{"formula": "YOF", "space_group": "P4/nmm", "property": "vacancy", "of": {"defect": "F vacancy", "charge": 0}, "method": {"name": "r²SCAN supercell, relaxed in a fixed cell", "program": "dft", "known_error": "In 25 pure metals the vacancy's energy was 0.3 eV from the measured one on average and up to 1.1 eV off, and five vacancies other than O's in compounds with a gap were 0.2 to 1.1 eV too low; no alloy or metallic compound was checked, and of magnetic compounds only two oxides, whose O vacancies were 0.3 and 0.9 eV too high."}, "notes": ["It is in a supercell of 60 atoms that repeats every 10.2 Å.", "In the compound the chemical potential of F is at most its element's, and wherever it is lower, the vacancy costs less by as much.", "Only the neutral defect was calculated, though in a crystal with a gap a charged one may cost less.", "The remaining notes are on the crystal's structure and ground state.", "A real form can lie above another if it is made at high pressure or temperature. DFT can also misrank two forms, as r²SCAN puts rutile above anatase, and hcp Co above bcc.", "The gap in r²SCAN is typically 20 to 30% too narrow, by our tests."], "values": {"formation_energy_with_its_atom_put_in_its_element_eV": 6.84, "the_same_with_no_atom_moved_eV": 6.86, "element_as": "F₂ molecules", "change_of_net_moment_muB": 1.0}, "structure": {"origin_choice": 2, "cell": {"a": 3.833, "c": 5.45}, "sites": [["Y", "2c", 0.25, 0.25, 0.2113], ["O", "2a", 0.75, 0.25, 0], ["F", "2b", 0.75, 0.25, 0.5]], "relaxed_in": "r²SCAN", "starting_structure": "a calculated one from the Materials Project"}, "ground_state": {"method": "r²SCAN", "program": "dft", "energy_above_hull_meV_per_atom": 17, "magnetic_order": "none"}, "notes_on_the_results": {"notes": ["Relaxing moves the nearest atoms: 4 Y by 0.02 Å outwards on average; 4 F by 0.01 Å outwards on average; 2 O by 0.04 Å inwards on average.", "The crystal's gap in r²SCAN is 5.59 eV, and the vacancy leaves 1.0 electrons in it, about 3.1 eV above the valence band, and 1.0 empty states in it, about 4.7 eV above the valence band.", "A learned potential (PET-OMat) gave DFT its first guess, and found no other low minimum by pushing the atoms around this vacancy.", "The remaining notes are on the crystal's structure and ground state.", "The crystal lies 17 meV per atom above another structure of this formula, a measured one (COD 2106385) in space group R-3m."]}, "run_times": {"this_property": ["The learned potential PET-OMat, relaxations of a supercell with a vacancy (59 atoms, 1 defect position): 25 s on 16 vCPUs (Intel Xeon).", "r²SCAN relaxation in a fixed cell, 3 runs (2×2×2 k-mesh): from 11 s (60 atoms, 4 steps) to 19 s (59 atoms, spin-polarised, 4 steps) on 16 vCPUs (AMD EPYC), summing to 47 s.", "r²SCAN single point, 4 runs (59 atoms, spin-polarised): from 13 s (2×2×2 k-mesh) to 26 s (3×3×3 k-mesh) on 16 vCPUs (AMD EPYC), summing to 68 s.", "r²SCAN single point, 2 runs (6 atoms): 4 s (270 k-points) and 12 s (80 k-points) on 4 vCPUs.", "Together these used 38 vCPU-minutes.", "Its runs, timed or not, include those on the perfect crystal, but not any shared ones behind its element's energy."]}}